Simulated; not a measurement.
{"material": "amorphous Si₀.₇Sc₀.₃O₁.₈₅ on GaN", "family": "amorphous insulators on GaN and silicon carbide", "design": {"channel": "GaN", "host": "Si", "guest": "Sc", "share": 0.3, "nitrogen": 0}, "what": "one cell of amorphous Si₀.₇Sc₀.₃O₁.₈₅", "formula": "Sc12O74Si28", "method": "Quenched from the melt with the learned potential PET-MAD, which also gave the vibrations, and relaxed with its cell in r²SCAN (our DFT code). The gap with vibrations is from one snapshot, so its difference from the gap at rest is noisy. A gap is at Γ. It passes over one filled level for every 20 anions, and up to as many empty ones that are spread over fewer than ten atoms. The optical permittivity is from r²SCAN in VASP.", "check_against_measurements": {"summary": "Barriers for holes were compared with 18 photoemission values from three groups, mostly of simple oxides on GaN. A change of insulator within one group's values was 0.63 eV off, against 1.03 eV for predicting no change, but among the metal oxides alone it was hardly better than predicting no change. Barriers for electrons failed the same check (1.6 eV off, no better than no change), and oxynitrides, the interface's own dipole and the other properties are unchecked.", "properties": {"barrier for holes": {"bar": "missed, with an error in a change of 0.63 eV, where 0.5 was allowed and predicting no change gives 1.03", "least_change_taken_as_resolved": "0.65 eV"}}, "failed": {"barrier for electrons": "an error in a change of 1.63 eV, against a bar of 0.50 and 1.60 for predicting no change"}}, "known_limit": "Against 12 measured cases on GaN and SiC, ten of this method's conduction edges were within about 0.8 eV, as often high as low. MgO's was about 3 eV too low, and that of an oxide of Al and Ti 1.5 eV too high. So a change in the barrier for electrons between insulators was no better than predicting none.", "caveats": ["By our own rule, a cell is partly crystallised if its cations' strongest Bragg peak is over half a perfect crystal's. Glassy ones have 0.15 to 0.4 of it, and some lie between.", "The hybrid's gaps of these glasses can miss those of real films by about 2 eV either way. Silica's is 9.9 eV against a measured 8.9 (Afanas'ev and Stesmans, 2000), and MgO's barriers on GaN are 2.3 eV for holes and 0.1 for electrons, against a measured 1.2 and 2.8 (Supardan and colleagues, 2019)."], "quench_ps": 14.1, "partly_crystallised": false, "density_g_cm3": 2.515, "optical_permittivity_zz": 2.479, "gap_ev": {"r2scan": 4.829, "hse06": 6.073, "dielectric_dependent_pbe0": 8.363, "dielectric_dependent_pbe0_with_vibrations": 8.234}, "cations": {"Sc": {"anions_around": 5.5, "median_bond_angstrom": 2.104}, "Si": {"anions_around": 4.0, "median_bond_angstrom": 1.617}}, "largest_force_left_ev_angstrom": 0.026, "structure_from_learned_potential": {"lattice_angstrom": [[11.708, 0.0, 0.0], [0.0, 11.708, 0.0], [0.0, 0.0, 11.708]], "sites_fractional": [["Si", 0.8512, 0.4213, 0.5284], ["Sc", 0.6428, 0.81, 0.2079], ["Sc", 0.4158, 0.1947, 0.3824], ["Sc", 0.3951, 0.916, 0.375], ["Si", 0.9283, 0.8843, 0.1325], ["O", 0.1847, 0.4132, 0.1145], ["O", 0.7061, 0.119, 0.5762], ["O", 0.4438, 0.9436, 0.908], ["Si", 0.8987, 0.6793, 0.9814], ["O", 0.2432, 0.9303, 0.8003], ["O", 0.7903, 0.5458, 0.5267], ["O", 0.1599, 0.4673, 0.4821], ["Si", 0.4782, 0.4224, 0.239], ["O", 0.8943, 0.9975, 0.5668], ["O", 0.4608, 0.0494, 0.2876], ["O", 0.0248, 0.2417, 0.3143], ["O", 0.3392, 0.6146, 0.4525], ["O", 0.5569, 0.8872, 0.5909], ["O", 0.2552, 0.8562, 0.3077], ["Sc", 0.5214, 0.6668, 0.8194], ["O", 0.0253, 0.9416, 0.7324], ["Si", 0.7452, 0.7565, 0.7799], ["Sc", 0.1447, 0.7621, 0.0071], ["Si", 0.407, 0.2843, 0.8923], ["O", 0.6053, 0.6674, 0.1566], ["O", 0.12, 0.6786, 0.4597], ["Si", 0.106, 0.4577, 0.6102], ["O", 0.0219, 0.6161, 0.9904], ["O", 0.1025, 0.0413, 0.9543], ["Sc", 0.0798, 0.459, 0.9745], ["O", 0.4398, 0.7225, 0.9699], ["Si", 0.9214, 0.8967, 0.6542], ["Si", 0.3266, 0.0955, 0.6039], ["O", 0.839, 0.6911, 0.856], ["O", 0.5388, 0.2418, 0.9019], ["O", 0.1922, 0.5642, 0.2871], ["O", 0.6009, 0.1118, 0.1219], ["Si", 0.6864, 0.628, 0.5593], ["O", 0.3858, 0.4442, 0.5805], ["Si", 0.6303, 0.8601, 0.479], ["O", 0.5567, 0.5821, 0.5361], ["Si", 0.8478, 0.3044, 0.9357], ["O", 0.9427, 0.0202, 0.1133], ["Si", 0.2206, 0.6074, 0.7909], ["Si", 0.2063, 0.5821, 0.4218], ["O", 0.36, 0.0449, 0.4782], ["O", 0.6851, 0.655, 0.6981], ["O", 0.4965, 0.902, 0.1205], ["O", 0.7641, 0.2599, 0.8338], ["Si", 0.1262, 0.1717, 0.2577], ["Si", 0.4161, 0.8522, 0.0071], ["O", 0.0556, 0.8435, 0.188], ["O", 0.1798, 0.8483, 0.596], ["O", 0.4446, 0.2885, 0.2261], ["O", 0.3839, 0.5057, 0.1752], ["O", 0.9649, 0.7823, 0.588], ["Si", 0.7939, 0.0544, 0.4938], ["O", 0.1837, 0.3578, 0.6673], ["O", 0.3006, 0.2014, 0.9239], ["O", 0.2807, 0.8708, 0.0364], ["O", 0.9459, 0.8109, 0.0119], ["O", 0.0516, 0.8789, 0.4089], ["O", 0.6028, 0.4282, 0.1827], ["O", 0.9696, 0.4325, 0.6045], ["O", 0.3937, 0.3743, 0.9985], ["O", 0.2515, 0.2218, 0.2833], ["O", 0.7076, 0.7446, 0.4915], ["O", 0.3612, 0.615, 0.7813], ["Si", 0.6472, 0.2438, 0.5671], ["Si", 0.1602, 0.9458, 0.6967], ["Si", 0.3209, 0.344, 0.6482], ["O", 0.1423, 0.5734, 0.6801], ["O", 0.9206, 0.1948, 0.9863], ["O", 0.8094, 0.8523, 0.1892], ["O", 0.1712, 0.7195, 0.8508], ["O", 0.8065, 0.256, 0.2306], ["O", 0.4152, 0.0675, 0.7016], ["Sc", 0.6715, 0.2664, 0.141], ["Si", 0.4853, 0.0465, 0.1488], ["Si", 0.0808, 0.796, 0.5144], ["Si", 0.2441, 0.5267, 0.1683], ["O", 0.5586, 0.2441, 0.4614], ["O", 0.3826, 0.3395, 0.7693], ["O", 0.8044, 0.8619, 0.7167], ["O", 0.3681, 0.092, 0.0925], ["O", 0.1106, 0.1853, 0.117], ["O", 0.7552, 0.3608, 0.0248], ["O", 0.7518, 0.3364, 0.5696], ["O", 0.2162, 0.4989, 0.8811], ["O", 0.5526, 0.5442, 0.9251], ["O", 0.1945, 0.0669, 0.6336], ["Si", 0.1265, 0.9022, 0.2957], ["Sc", 0.2728, 0.0271, 0.9318], ["Sc", 0.6651, 0.5405, 0.0616], ["Si", 0.8894, 0.2553, 0.3373], ["O", 0.8116, 0.6187, 0.0635], ["O", 0.124, 0.0382, 0.2835], ["O", 0.8538, 0.1457, 0.4128], ["O", 0.5493, 0.8341, 0.3654], ["O", 0.6476, 0.0701, 0.8062], ["O", 0.8855, 0.3783, 0.4028], ["O", 0.2412, 0.6269, 0.0736], ["Sc", 0.5373, 0.9621, 0.7569], ["Sc", 0.3004, 0.2541, 0.1074], ["O", 0.3353, 0.2323, 0.5656], ["O", 0.7191, 0.9562, 0.4306], ["Sc", 0.3769, 0.5462, 0.97], ["Si", 0.0174, 0.1089, 0.035], ["Si", 0.4414, 0.5256, 0.4861], ["Si", 0.6384, 0.2058, 0.8087], ["O", 0.4726, 0.4546, 0.3727], ["O", 0.6284, 0.8042, 0.8362], ["O", 0.5886, 0.2613, 0.6906], ["O", 0.9467, 0.3942, 0.9024]]}, "structure_after_r2scan": {"lattice_angstrom": [[10.953, -0.083, -0.431], [-0.083, 12.224, -0.329], [-0.431, -0.329, 12.405]], "sites_fractional": [["Si", 0.8471, 0.4206, 0.5435], ["Sc", 0.637, 0.7973, 0.174], ["Sc", 0.4157, 0.2036, 0.38], ["Sc", 0.4238, 0.9363, 0.3742], ["Si", 0.925, 0.8925, 0.1225], ["O", 0.1709, 0.4132, 0.1111], ["O", 0.7252, 0.1366, 0.5637], ["O", 0.4526, 0.9487, 0.9263], ["Si", 0.8707, 0.7001, 0.957], ["O", 0.289, 0.9233, 0.7762], ["O", 0.79, 0.5303, 0.4916], ["O", 0.1263, 0.4943, 0.4929], ["Si", 0.481, 0.4208, 0.2502], ["O", 0.9155, 0.0155, 0.5888], ["O", 0.4674, 0.075, 0.2857], ["O", 0.0146, 0.2394, 0.3063], ["O", 0.3311, 0.5979, 0.4632], ["O", 0.5221, 0.8793, 0.5052], ["O", 0.2711, 0.871, 0.3033], ["Sc", 0.5522, 0.6693, 0.8997], ["O", 0.054, 0.9184, 0.7244], ["Si", 0.7512, 0.7588, 0.7452], ["Sc", 0.1377, 0.7545, 0.0275], ["Si", 0.3916, 0.2641, 0.8769], ["O", 0.6628, 0.6477, 0.1912], ["O", 0.1115, 0.6909, 0.4284], ["Si", 0.1053, 0.4803, 0.6199], ["O", 0.9766, 0.6207, 0.0045], ["O", 0.0956, 0.0476, 0.9526], ["Sc", 0.0641, 0.4797, 0.9842], ["O", 0.503, 0.7599, 0.025], ["Si", 0.9313, 0.9005, 0.644], ["Si", 0.3339, 0.0944, 0.5872], ["O", 0.8581, 0.7151, 0.829], ["O", 0.5336, 0.2333, 0.894], ["O", 0.1833, 0.5409, 0.294], ["O", 0.6009, 0.1263, 0.1201], ["Si", 0.6973, 0.6231, 0.5313], ["O", 0.3939, 0.4327, 0.5835], ["Si", 0.6394, 0.8474, 0.4406], ["O", 0.5604, 0.5718, 0.5261], ["Si", 0.8399, 0.2989, 0.9543], ["O", 0.9387, 0.0207, 0.1034], ["Si", 0.2214, 0.6111, 0.8192], ["Si", 0.1885, 0.5819, 0.4213], ["O", 0.3544, 0.0694, 0.4586], ["O", 0.73, 0.6578, 0.6572], ["O", 0.4905, 0.9322, 0.134], ["O", 0.7592, 0.2501, 0.8494], ["Si", 0.1223, 0.1718, 0.2593], ["Si", 0.4258, 0.8719, 0.0227], ["O", 0.0591, 0.8559, 0.1832], ["O", 0.1968, 0.8385, 0.578], ["O", 0.4545, 0.2908, 0.2191], ["O", 0.3817, 0.4947, 0.1786], ["O", 0.9603, 0.8013, 0.5558], ["Si", 0.8116, 0.0545, 0.5013], ["O", 0.18, 0.3738, 0.6547], ["O", 0.3012, 0.1613, 0.8611], ["O", 0.2785, 0.8644, 0.0257], ["O", 0.9366, 0.8179, 0.0081], ["O", 0.0602, 0.8905, 0.3973], ["O", 0.6122, 0.4355, 0.2051], ["O", 0.9606, 0.4617, 0.6301], ["O", 0.3614, 0.3368, 0.9884], ["O", 0.2519, 0.2351, 0.2858], ["O", 0.7018, 0.7303, 0.4622], ["O", 0.3711, 0.6206, 0.8483], ["Si", 0.6495, 0.248, 0.5801], ["Si", 0.1885, 0.9322, 0.6771], ["Si", 0.3233, 0.345, 0.653], ["O", 0.1659, 0.5853, 0.6945], ["O", 0.9131, 0.1955, 0.0026], ["O", 0.8034, 0.861, 0.1733], ["O", 0.1544, 0.7107, 0.878], ["O", 0.7751, 0.2598, 0.2771], ["O", 0.4404, 0.0456, 0.6619], ["Sc", 0.6633, 0.2741, 0.1558], ["Si", 0.4822, 0.0669, 0.155], ["Si", 0.0829, 0.8047, 0.4906], ["Si", 0.2333, 0.5206, 0.1779], ["O", 0.5528, 0.2564, 0.4776], ["O", 0.3771, 0.3487, 0.7784], ["O", 0.8063, 0.8675, 0.6969], ["O", 0.3562, 0.1057, 0.087], ["O", 0.1118, 0.1777, 0.1254], ["O", 0.7568, 0.3575, 0.0459], ["O", 0.7408, 0.3558, 0.5979], ["O", 0.1973, 0.4995, 0.8858], ["O", 0.5394, 0.5309, 0.9811], ["O", 0.2022, 0.0482, 0.6191], ["Si", 0.1351, 0.915, 0.2938], ["Sc", 0.2664, 0.0186, 0.9173], ["Sc", 0.6853, 0.5323, 0.0901], ["Si", 0.886, 0.2394, 0.3623], ["O", 0.7359, 0.6617, 0.9857], ["O", 0.1274, 0.0458, 0.2851], ["O", 0.8748, 0.1198, 0.4106], ["O", 0.5766, 0.8465, 0.3167], ["O", 0.6368, 0.0581, 0.8074], ["O", 0.901, 0.3389, 0.4538], ["O", 0.2212, 0.6159, 0.0911], ["Sc", 0.5079, 0.9507, 0.7704], ["Sc", 0.292, 0.2555, 0.1196], ["O", 0.3305, 0.2284, 0.5881], ["O", 0.7429, 0.9442, 0.4506], ["Sc", 0.3646, 0.5028, 0.9814], ["Si", 0.0129, 0.107, 0.0363], ["Si", 0.4358, 0.5088, 0.4899], ["Si", 0.6313, 0.1889, 0.8087], ["O", 0.4514, 0.4377, 0.3756], ["O", 0.6207, 0.7851, 0.7971], ["O", 0.5877, 0.2397, 0.6936], ["O", 0.9381, 0.387, 0.9215]]}, "run_times": ["r²SCAN and HSE06 on the channel's crystal in our DFT code (4 atoms): 11 s on 16 vCPUs (Intel Xeon).", "melt, quench and vibrations of the glass with PET-MAD, 6 runs (114 atoms): 978 to 2,525 s each on 4 vCPUs (AMD EPYC, Intel Xeon).", "r²SCAN relaxation of the glass in our DFT code, 6 runs (114 atoms): 125 to 663 s each on 16 vCPUs (AMD EPYC, Intel Xeon).", "levels of the glass in our DFT code, once with HSE06 and twice with dielectric-dependent PBE0, 6 runs (114 atoms): 268 to 544 s each on 16 vCPUs (AMD EPYC, Intel Xeon).", "melt and quench of the insulator on the channel with PET-MAD, 10 runs (291 atoms): 796 to 1,895 s each on 16 vCPUs (AMD EPYC, Intel Xeon).", "r²SCAN relaxation of the stack in our DFT code, 10 runs (381 atoms): 300 to 758 s each on 16 vCPUs (AMD EPYC)."]}